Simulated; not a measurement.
{"formula": "IrSbTe", "space_group": "P2_13", "property": "elastic stiffness", "method": {"name": "r²SCAN, from the stresses under strains of about 1% with the atoms relaxed, at 0 K", "program": "dft", "known_error": "In our tests of r²SCAN on semiconductors and insulators without moments, the bulk modulus was typically 6% from the measured one (167 crystals), and the shear modulus 4%, mostly too high (57)."}, "notes": ["The constants are the independent ones, in Voigt's notation.", "The first three moduli are a polycrystal's, as Hill's means of Reuss's and Voigt's bounds, and they give the sound speeds and the Debye temperature. The hydrostatic bulk modulus is a single crystal's, in the limit of zero pressure. The minimum conductivity is Cahill's estimate of what vibrations alone would carry in the same solid fully disordered, at high temperature, and isn't the crystal's.", "An elastically stable crystal can still have unstable vibrations.", "The values leave out spin–orbit coupling."], "caution": "The crystal's structure or ground state is in some doubt; see the notes after the results.", "structure": {"cell": {"a": 6.448}, "sites": [["Ir", "4a", 0.0021, 0.0021, 0.0021], ["Sb", "4a", 0.6268, 0.6268, 0.6268], ["Te", "4a", 0.3749, 0.3749, 0.3749]], "relaxed_in": "r²SCAN", "starting_structure": "a calculated one from the Materials Project"}, "values": {"bulk_modulus_GPa": 133, "shear_modulus_GPa": 88.6, "young_modulus_GPa": 218, "poisson_ratio": 0.23, "elastically_stable": true, "elastic_constants_GPa": {"C11": 279, "C12": 60.9, "C44": 77.1}, "density_g_per_cm3": 10.9, "hydrostatic_bulk_modulus_GPa": 133, "bulk_modulus_bounds_GPa": [133, 133], "shear_modulus_bounds_GPa": [87.3, 89.8], "universal_anisotropy_index": 0.14, "bulk_over_shear_modulus": 1.51, "young_moduli_along_x_y_z_GPa": [257, 257, 257], "linear_compressibilities_along_x_y_z_per_TPa": [2.5, 2.5, 2.5], "longitudinal_sound_speed_km_per_s": 4.8, "transverse_sound_speed_km_per_s": 2.85, "mean_sound_speed_km_per_s": 3.15, "debye_temperature_K": 333, "minimum_lattice_thermal_conductivity_W_per_m_K": 0.74}, "measured": ["Measured: density 11.2 g/cm³ (pyrite type, 298 K, ordered, X-ray density)."], "ground_state": {"method": "r²SCAN", "program": "dft", "energy_above_hull_meV_per_atom": 0, "magnetic_order": "none"}, "notes_on_the_results": {"notes": ["The remaining notes are on the crystal's structure and ground state.", "Without spin–orbit coupling, a narrow gap in r²SCAN of a compound of Sb, Te, Hg or Tl can be too wide as well as too narrow."]}, "run_times": {"this_property": ["r²SCAN relaxation in a fixed cell for the elastic constants, 2 runs (12 atoms, 5×5×5 k-mesh, 4 steps): 21 to 24 s each on 16 vCPUs (AMD EPYC)."]}}